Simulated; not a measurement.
{"formula": "Ru2Si3", "space_group": "Pbcn", "property": "Seebeck coefficient against doping and temperature", "of": {"carriers": "holes"}, "method": {"name": "Boltzmann equation at a constant relaxation time, on r²SCAN's bands with spin–orbit coupling", "program": "The DFT code and BoltzTraP2 26.3.1", "known_error": "In our tests on 18 doped crystals with gaps under 1 eV in r²SCAN, it missed 76 measured coefficients by 24 μV/K in the median, and nine in ten by under 100. Our checks add no k-points between the lines that a note describes, so a value can occasionally be off by several times what they show, above all where many bands cross near an edge, as in a supercell."}, "notes": ["In an intermetallic compound of a transition metal, HSE06 can make the gap far too wide.", "Each mass is that of one parabolic band with as many holes and the same conductivity or Seebeck coefficient. Those are of the holes alone, and count the undoped crystal's own among them.", "The values without an axis are for grains of all orientations side by side.", "While one sign of carrier conducts, the coefficient depends on how the relaxation time changes with energy, and not on its length. The second set of values has scattering in proportion to the density of states, which in doped crystals missed measurements by more, nearly always falling short, and sometimes had the wrong sign.", "The highest power factor is sought among the dopings of 10¹⁷ to 10²¹ per cm³ that give the coefficient the carriers' own sign, and leave the Fermi level within 0.5 eV of the gap.", "Doping only moves the Fermi level in the static crystal's bands, which is crude at 10²¹ per cm³. Phonon drag and polarons are left out, and whether the crystal can be so doped or so heated isn't calculated.", "The remaining notes are on the crystal's structure and ground state.", "In an intermetallic compound, boride, carbide or silicide of a transition metal, the gap in r²SCAN can be too wide as well as too narrow."], "caution": "Some of these results are doubtful; see the notes after them.", "structure": {"cell": {"a": 11.084, "b": 8.946, "c": 5.536}, "sites": [["Ru", "4c", 0, 0.0399, 0.25], ["Ru", "4c", 0, 0.5761, 0.25], ["Ru", "8d", 0.2456, 0.1877, 0.2372], ["Si", "8d", 0.0739, 0.2062, 0.9428], ["Si", "8d", 0.1328, 0.3972, 0.3964], ["Si", "8d", 0.1792, 0.0631, 0.5869]], "relaxed_in": "r²SCAN", "starting_structure": "a calculated one from the Materials Project"}, "values": {"net_doping_per_cm3": [1e+18, 1e+19, 1e+20, 1e+21], "seebeck_coefficient_microvolt_per_K": {"300 K": [354, 169, 49, 22], "600 K": [441, 252, 94, 38], "900 K": [279, 305, 144, 62]}, "seebeck_coefficient_with_scattering_by_density_of_states_microvolt_per_K": {"300 K": [306, 126, 18, -112], "600 K": [389, 198, 42, -89], "900 K": [367, 250, 78, -57]}, "seebeck_coefficient_by_axis_microvolt_per_K": {"a": {"300 K": [352, 167, 44, 80], "600 K": [438, 247, 85, null], "900 K": [343, 303, 140, null]}, "b": {"300 K": [354, 169, 48, -12], "600 K": [443, 251, 91, 7], "900 K": [399, 307, 138, 38]}, "c": {"300 K": [355, 171, 53, 41], "600 K": [439, 259, 107, 67], "900 K": [26, 301, 166, 90]}}, "conductivity_over_relaxation_time_1e18_per_ohm_m_s": {"300 K": [0.092, 0.9, 7.4, 19], "600 K": [0.084, 0.82, 6.7, 19], "900 K": [0.16, 0.66, 5.1, 17]}, "conductivity_over_relaxation_time_by_axis_1e18_per_ohm_m_s": {"a": {"300 K": [0.055, 0.53, 4.2, 9.8], "600 K": [0.049, 0.47, 3.7, 9.9], "900 K": [0.086, 0.37, 2.8, 9.1]}, "b": {"300 K": [0.17, 1.6, 13, 28], "600 K": [0.15, 1.5, 12, 28], "900 K": [0.26, 1.2, 9.0, 26]}, "c": {"300 K": [0.055, 0.54, 4.7, 20], "600 K": [0.052, 0.51, 4.4, 18], "900 K": [0.14, 0.44, 3.5, 15]}}, "undoped_seebeck_coefficient_microvolt_per_K": {"300 K": 650, "600 K": 315, "900 K": 192}, "undoped_seebeck_coefficient_with_scattering_by_density_of_states_microvolt_per_K": {"300 K": 1090, "600 K": 561, "900 K": 379}, "undoped_seebeck_coefficient_by_axis_microvolt_per_K": {"a": {"300 K": 876, "600 K": 452, "900 K": 296}, "b": {"300 K": 1020, "600 K": 550, "900 K": 390}, "c": {"300 K": -87, "600 K": -118, "900 K": -129}}, "undoped_conductivity_over_relaxation_time_1e18_per_ohm_m_s": {"300 K": 6.3e-06, "600 K": 0.0096, "900 K": 0.13}, "undoped_conductivity_over_relaxation_time_by_axis_1e18_per_ohm_m_s": {"a": {"300 K": 3.4e-06, "600 K": 0.005, "900 K": 0.067}, "b": {"300 K": 9.6e-06, "600 K": 0.014, "900 K": 0.19}, "c": {"300 K": 5.9e-06, "600 K": 0.0094, "900 K": 0.14}}, "undoped_carriers_of_each_sign_per_cm3": {"300 K": 54000000000000.0, "600 K": 8.9e+16, "900 K": 1.5e+18}, "fermi_level_below_the_valence_band_top_eV": {"300 K": [-0.04, 0.03, 0.21, 0.5], "600 K": [-0.14, -0.01, 0.18, 0.45], "900 K": [-0.21, -0.09, 0.13, 0.4]}, "conductivity_mass_in_electron_masses": {"300 K": [0.31, 0.31, 0.38, 1.5], "600 K": [0.34, 0.35, 0.42, 1.5], "900 K": [0.43, 0.44, 0.55, 1.7]}, "seebeck_mass_in_electron_masses": {"300 K": [0.34, 0.34, 0.35, 0.72], "600 K": [0.34, 0.35, 0.36, 0.63], "900 K": [0.38, 0.38, 0.42, 0.71]}, "highest_power_factor_over_relaxation_time_1e10_W_per_m_K2_s": {"300 K": 2.6, "600 K": 6.7, "900 K": 11}, "doping_at_that_power_factor_per_cm3": {"300 K": 2e+19, "600 K": 4e+19, "900 K": 8e+19}, "seebeck_coefficient_at_that_power_factor_microvolt_per_K": {"300 K": 137, "600 K": 146, "900 K": 156}, "gap_of_these_bands_eV": 0.65}, "ground_state": {"method": "r²SCAN", "program": "dft", "energy_above_hull_meV_per_atom": 0, "magnetic_order": "none"}, "notes_on_the_results": {"notes": ["The undoped crystal's own electrons and holes change the coefficient by 10 μV/K or more up to 10¹⁸ per cm³ at 900 K, and the second set's often at heavier doping and lower temperature too. Those values hang on the gap, and on giving electrons and holes the same relaxation time. HSE06 gives these bands a gap of 1.08 eV.", "The bands have a gap of 0.65 eV, against a gap of 0.66 eV without spin–orbit coupling.", "Within 0.3 eV of their top, the valence bands have maxima at Γ (one valley).", "The sums count the calculated bands' states within 1.2 eV of the band edges, with BoltzTraP2's limit on the Fermi function's argument (fd._FD_XMAX) set to 60. For the second set, our script finds the mean squared velocity at each energy in bins of 0.005 meV, on up to eight randomly shifted k-meshes.", "BoltzTraP2 interpolated the bands from 292 k-points that symmetry leaves distinct, and misses further points near the edges by about 2 meV. The crystal's lattice planes lie up to 11.1 Å apart, so each k-point near a band edge was put on a line of 12 across the zone, at right angles to those planes. As a check, the sums were repeated with lines of half as many, and with a Fourier series that is smoother from one line to the next, each time with other random shifts. That changes the given tables of Seebeck coefficients and conductivities by 4% or less, with a coefficient's size taken as at least 86 μV/K and at most 500. Any that it changes by over 5%, or doesn't give, is null, as is an axis's coefficient wherever its conductivity is. So is any mass or power factor that rests on one, or itself changes by over 10%, or whose best doping isn't settled.", "The undoped values hang on the gap, and the coefficient above all on the assumption that electrons and holes have the same relaxation time. At 300 and 600 K they hold only for a perfect crystal, since a real one's defects can outnumber so few carriers.", "The remaining notes are on the crystal's structure and ground state.", "Learned potentials relaxed some other structures of this formula and put them higher, and DFT didn't calculate them, so one may still be lower."]}, "run_times": {"this_property": ["r²SCAN+SOC single point with band energies, 6 runs (40 atoms, 32 k-points): from 58 s (bands at 9 k-points) to 6.9 min (bands at 71 k-points) on 16 vCPUs, summing to 19 min.", "BoltzTraP2, band interpolation and Boltzmann transport, 3 runs (40 atoms, 26 bands): from 28 s (292 irreducible k-points) to 49 s (214 irreducible k-points) on 4 vCPUs (Intel Xeon), summing to 2.0 min.", "BoltzTraP2, band interpolation and search for valleys (40 atoms, 26 bands, 157 irreducible k-points): 7 s on 4 vCPUs (AMD EPYC).", "Together these used 5.1 vCPU-hours."]}}